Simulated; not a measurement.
{"formula": "InSe2", "space_group": "C2/m", "property": "electronic permittivity and Born charges", "method": {"name": "HSE06 perturbation theory, with the ions held, on the structure from r²SCAN+rVV10", "program": "dft", "known_error": "In our tests of HSE06 on 19 crystals without moments, the electronic permittivity was typically 2% from the measured one, and at worst 35% too low."}, "notes": ["Those differ slightly, which adds to the error of any difference between the runs, and can by itself fail a check.", "The indices and the reflectance, at normal incidence, hold well below the gap and above the vibrations, and the polarisability is by Clausius and Mossotti's relation. A single permittivity is a mean over directions, and the single index and the reflectance follow from the mean electronic permittivity. The principal indices are listed lowest first, and the birefringence is their spread.", "Tensors have x along a and y in the plane of a and b, and a Born tensor is that of the atom at its site's listed position, with a row for each direction of the field. An element's sites are numbered in the structure's order.", "The structure's stability wasn't tested in HSE06."], "caution": "Some of these results are doubtful; see the notes after them.", "values": {"electronic_permittivity": 8.54, "refractive_index": 2.92, "principal_refractive_indices": [2.82, 2.963, 2.979], "birefringence": 0.159, "reflectance_below_the_gap": 0.24, "electronic_polarisability_Å3_per_formula_unit": 13.4, "electronic_permittivity_tensor": [[8.12, 0, 0.36], [0, 8.78, 0], [0.36, 0, 8.71]], "born_charges_e": [{"site": "In", "mean": 3.36, "tensor": [[3.87, 0, -0.01], [0, 3.96, 0], [-0.26, 0, 2.25]]}, {"site": "Se1", "mean": -2.12, "tensor": [[-2.62, 0, 0.03], [0, -2.62, 0], [-0.08, 0, -1.12]]}, {"site": "Se2", "mean": -1.24, "tensor": [[-1.25, 0, -0.01], [0, -1.34, 0], [0.35, 0, -1.13]]}]}, "structure": {"cell": {"a": 7.285, "b": 3.909, "c": 11.072, "beta": 96.51}, "sites": [["In", "4i", 0.0213, 0, 0.2512], ["Se", "4i", 0.3174, 0, 0.866], ["Se", "4i", 0.4055, 0, 0.4062]], "relaxed_in": "r²SCAN+rVV10", "starting_structure": "a calculated one from the Alexandria database"}, "ground_state": {"method": "r²SCAN+rVV10", "program": "dft", "energy_above_hull_meV_per_atom": 49, "magnetic_order": "none"}, "notes_on_the_results": {"notes": ["The field's k-mesh was a little too coarse. So HSE06's response is corrected by two thirds of the change that r²SCAN shows from that mesh to a converged one, since HSE06's electronic permittivity changed by about that share in our tests. Uncorrected, the mean electronic permittivity is 8.44.", "Light that passes straight through the layers has indices of 2.847 and 2.963, which differ by 0.116.", "Where the gap without exact exchange is narrow or closed, as it is here, HSE06's electronic permittivity can be far off.", "The remaining notes are on the crystal's structure and ground state.", "In r²SCAN+rVV10, a gap as narrow as this crystal's is often half the real one, or less."]}, "run_times": {"this_property": ["HSE06 single point (6 atoms, 54 k-points): 15 s on 16 vCPUs (AMD EPYC).", "HSE06 DFPT permittivity and Born charges with their ground state (6 atoms, 54 k-points): 12 min on 16 vCPUs (AMD EPYC).", "HSE06 DFPT permittivity and Born charges with their ground state (6 atoms, 225 k-points): 28 min on 32 vCPUs (AMD EPYC).", "r²SCAN DFPT permittivity and Born charges with their ground state (6 atoms, 54 k-points): 2.2 min on 4 vCPUs (AMD EPYC).", "r²SCAN DFPT permittivity and Born charges with their ground state (6 atoms, 225 k-points): 2.2 min on 16 vCPUs (AMD EPYC).", "r²SCAN DFPT permittivity and Born charges with their ground state (6 atoms, 288 k-points, further k-points of its own for the field's response): 70 s on 16 vCPUs (AMD EPYC).", "Together these used 19 vCPU-hours."]}}